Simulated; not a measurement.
{"material": "R-3c Ni₃C(10-14) on P2₁/m MoTe₂(001)", "family": "joints between two conductors", "design": {"substrate": "MoTe2 P2_1/m", "film": "Ni3C", "fit": 1}, "method": "One abrupt interface between two stoichiometric slabs in vacuum, at 0 K, with the film strained to the substrate. Indices are on the axes of each space group's standard setting. Each crystal was relaxed beforehand in r²SCAN+rVV10 in VASP. The learned potential PET-MAD ranked its faces and endings, and with D3 chose the arrangement, and but for magnetic metals and some other magnets set the film's thinning and inner displacements and each slab's far face, which DFT holds as they are. r²SCAN+rVV10 in our DFT code (PAW, 480 eV, dipole correction) relaxed up to 6 Å on each side of the interface, and the same atoms of each slab alone, for up to three pairs of endings. The values are those of the pair with the highest work of separation less the cost of its two cuts, which is the potential's less what the bare slabs gain in DFT.", "check_against_measurements": {"summary": "The works were compared with published values for 30 pairs. The 6 pairs of solid elements, whose values rest on estimated surface energies, were 0.27 J/m² off (root mean square), but the 24 of a metal on a carbide, nitride or boride, mostly measured as liquid drops and then raised by 28% (the median by which the solid metals' calculated surface energies exceed their liquids' measured surface tensions), were 1.3 J/m² too high on average, and their differences hardly beat predicting none (1.15 against 1.26 J/m²). The work functions of 41 faces, nearly all of elements, were 0.31 eV off, and 0.11 eV too low on average. Works between other compounds, and the distance, are unchecked. About a fifth of the library was added after this comparison: most of its magnets, ordered alloys and semimetals, every crystal of over 24 atoms, and those with Pr, Nd or a noble gas.", "properties": {"work of separation": {"bar": "missed, with an error in a change of 1.18 J/m², against a bar of 0.45 and 1.44 for predicting no change", "least_change_taken_as_resolved": "1.45 J/m²"}, "contact potential": {"bar": "missed, with an error in a change of 0.41 eV, against a bar of 0.30 and 0.82 for predicting no change", "least_change_taken_as_resolved": "0.45 eV"}}}, "warnings": ["Nothing tests how far the two crystals would react in time, or whether this interface could be grown. Other faces, endings or oxygen contents can give very different values."], "caution": "Some of these results are doubtful; see the notes after them.", "substrate": {"formula": "MoTe2", "space_group": "P2_1/m", "lattice_lengths_A": [6.331, 3.497, 14.167], "face": "(001)", "cells_in_the_ending": 1, "outer_planes_before_relaxing": "Te, Te at 0.6 Å, Mo₂ at 2.1 Å", "on_the_relaxed_bare_face": "each element's outermost atom lies at a depth of 0.0 Å for Te and 1.9 Å for Mo", "bare_work_function_eV": 4.73}, "film": {"formula": "Ni3C", "space_group": "R-3c", "lattice_lengths_A": [4.548, 4.548, 12.779], "face": "(10-14)", "cells_in_the_ending": 1, "outer_planes_before_relaxing": "Ni₂, Ni₂ at 0.9 Å, Ni₂C₂ at 1.7 Å, Ni₂ at 2.5 Å", "on_the_relaxed_bare_face": "each element's outermost atom lies at a depth of 0.0 Å for Ni and 1.3 Å for C", "note": "The lattice lengths are the unstrained crystal's, and the bare levels the strained film's.", "bare_work_function_eV": 4.27}, "fit": "4 cells of Ni₃C(10-14) on 6 of MoTe₂(001), with [20-2-1] along [010], in 132.8 Å² and 232 atoms; the film is strained by +4.4% and +3.4% in the plane and −3.8% along its normal", "values": {"work_of_separation_J_per_m2": 1.71, "shortest_distance_across_A": 2.38, "contact_potential_eV": -0.46}, "standard_errors": {"contact_potential_eV": 0.02}, "definitions": {"work_of_separation_J_per_m2": "The energy to part the interface into two relaxed slabs, with the film still strained.", "shortest_distance_across_A": "The shortest distance between an atom of the substrate and one of the film.", "contact_potential_eV": "The film's work function less the substrate's, on the bare faces that join.", "standard_errors": "Rough allowances for tied endings, a field in a slab, charge in r²SCAN's bands or a semimetal's gap on the k-mesh. They aren't statistical, and leave out the method's own error."}, "search": ["the learned potential PET-MAD, with D3's dispersion, relaxed 48 placings of 6 pairs of endings, and has a work of separation of 1.90 J/m² for this one", "MoTe₂ ends, before relaxing and in one cell of its face, in Te, Te at 0.6 Å, Mo₂ at 2.1 Å", "Ni₃C ends, before relaxing and in one cell of its face, in Ni₂, Ni₂ at 0.9 Å, Ni₂C₂ at 1.7 Å, Ni₂ at 2.5 Å"], "other_endings": ["in the same DFT with MoTe₂ ending in another arrangement of the same planes, which ranks 0.00 J/m² behind: contact potential −0.50 eV and work of separation 1.70 J/m², with a bare work function of 4.77 eV for MoTe₂ and Ni–Te nearest across (its joined cell's furthest atom, of Te, moved 0.53 Å)", "in the same DFT with MoTe₂ ending in another arrangement of the same planes and Ni₃C ending in Ni₂, Ni₂C₂ at 0.8 Å, Ni₂ at 1.6 Å, Ni₂ at 2.5 Å, which ranks 0.23 J/m² behind: contact potential +0.14 eV and work of separation 1.26 J/m², with a bare work function of 4.77 eV for MoTe₂, a bare work function of 4.91 eV for Ni₃C and Ni–Te nearest across (its joined cell's furthest atom, of Ni, moved 0.53 Å)", "another pair of endings ties with the first, in this ranking or in the potential's alone, so its values could have come first"], "bonding": "shortest distance across 2.38 Å (Ni–Te, the film's atom first); contacts within 1.17 times their covalent radii and 0.7 Å of both atoms' shortest: Ni–Te 21.8 per nm² at 2.38–3.03 Å, Ni–Mo 0.8 per nm² at 3.14 Å", "structure": {"cell_A": [[6.995, 0.0, 0.0], [0.0, 18.992, 0.0], [0.0, 0.0, 38.4]], "symbols": "Te Te Mo Mo Te Te Te Te Mo Mo Te Te Te Te Mo Mo Te Te Te Te Mo Mo Te Te Te Te Mo Mo Te Te Te Te Mo Mo Te Te Te Te Mo Mo Te Te Te Te Mo Mo Te Te Te Te Mo Mo Te Te Te Te Mo Mo Te Te Te Te Mo Mo Te Te Te Te Mo Mo Te Te Ni Ni C C Ni Ni Ni Ni Ni Ni C C Ni Ni Ni Ni Ni Ni C C Ni Ni Ni Ni Ni Ni C C Ni Ni Ni Ni Ni Ni C C Ni Ni Ni Ni Ni Ni C C Ni Ni Ni Ni Ni Ni C C Ni Ni Ni Ni Ni Ni C C Ni Ni Ni Ni Ni Ni C C Ni Ni Ni Ni Ni Ni C C Ni Ni Ni Ni Ni Ni C C Ni Ni Ni Ni Ni Ni C C Ni Ni Ni Ni Ni Ni C C Ni Ni Ni Ni Ni Ni C C Ni Ni Ni Ni Ni Ni C C Ni Ni Ni Ni Ni Ni C C Ni Ni Ni Ni Ni Ni C C Ni Ni Ni Ni Ni Ni C C Ni Ni Ni Ni Ni Ni C C Ni Ni Ni Ni Ni Ni C C Ni Ni Ni Ni", "substrate_atoms": 72, "positions_from_the_learned_potential_A": [[2.62, 3.63, 7.45], [0.87, 0.44, 8.02], [0.88, 4.3, 9.4], [2.62, 2.01, 9.6], [2.62, 5.86, 10.95], [0.87, 2.67, 11.55], [0.89, 6.38, 14.46], [2.57, 3.22, 15.09], [2.53, 5.72, 16.46], [0.78, 1.67, 16.6], [0.81, 4.2, 18.15], [2.7, 1.07, 18.48], [2.62, 9.96, 7.45], [0.87, 6.77, 8.02], [0.88, 10.63, 9.4], [2.62, 8.34, 9.6], [2.62, 12.19, 10.95], [0.87, 9.0, 11.55], [0.9, 12.72, 14.46], [2.68, 9.5, 14.99], [2.77, 12.04, 16.32], [0.79, 8.07, 16.56], [0.88, 10.55, 17.7], [2.65, 7.52, 18.49], [2.62, 16.29, 7.45], [0.87, 13.1, 8.02], [0.88, 16.96, 9.4], [2.62, 14.67, 9.6], [2.62, 18.52, 10.95], [0.87, 15.33, 11.55], [0.87, 0.09, 14.42], [2.64, 15.89, 15.02], [2.57, 18.39, 16.38], [1.02, 14.32, 16.6], [0.9, 16.77, 17.79], [2.57, 13.42, 18.68], [6.12, 3.63, 7.45], [4.37, 0.44, 8.02], [4.37, 4.3, 9.4], [6.12, 2.01, 9.6], [6.11, 5.86, 10.95], [4.37, 2.67, 11.55], [4.37, 6.27, 14.53], [6.18, 3.26, 15.0], [6.23, 5.74, 16.47], [4.48, 1.71, 16.53], [4.38, 4.16, 17.76], [6.06, 0.88, 18.57], [6.12, 9.96, 7.45], [4.37, 6.77, 8.02], [4.37, 10.63, 9.4], [6.12, 8.34, 9.6], [6.11, 12.19, 10.95], [4.37, 9.0, 11.55], [4.4, 12.86, 14.36], [6.1, 9.55, 14.91], [6.02, 12.05, 16.31], [4.5, 8.0, 16.56], [4.41, 10.47, 17.77], [6.14, 7.51, 18.68], [6.12, 16.29, 7.45], [4.37, 13.1, 8.02], [4.37, 16.96, 9.4], [6.12, 14.67, 9.6], [6.11, 18.52, 10.95], [4.37, 15.33, 11.55], [4.38, 0.01, 14.47], [6.13, 15.82, 15.1], [6.18, 18.34, 16.38], [4.27, 14.35, 16.65], [4.31, 16.85, 18.08], [6.21, 13.57, 18.48], [0.28, 10.99, 30.82], [3.78, 9.83, 30.82], [5.48, 10.51, 30.95], [1.99, 10.32, 30.95], [1.31, 8.75, 30.34], [4.8, 12.07, 30.34], [5.88, 9.53, 29.47], [2.39, 11.3, 29.48], [3.4, 8.78, 28.61], [6.9, 12.05, 28.62], [1.64, 12.81, 28.66], [5.14, 12.76, 28.66], [4.44, 11.16, 27.97], [0.94, 9.67, 27.97], [1.99, 12.0, 27.02], [5.48, 8.82, 27.02], [6.51, 11.16, 26.31], [3.01, 9.66, 26.3], [4.76, 10.41, 26.3], [1.26, 10.41, 26.3], [0.56, 8.82, 25.57], [4.07, 11.99, 25.56], [5.08, 9.63, 24.64], [1.59, 11.19, 24.65], [2.62, 8.77, 23.91], [6.11, 12.06, 23.9], [0.87, 12.79, 23.92], [4.36, 12.79, 23.88], [3.68, 11.2, 23.12], [0.2, 9.62, 23.14], [1.2, 11.97, 22.3], [4.68, 8.83, 22.28], [5.74, 11.15, 21.54], [2.24, 9.64, 21.54], [3.99, 10.41, 21.41], [0.5, 10.39, 21.41], [6.74, 8.8, 20.83], [3.26, 11.98, 20.77], [4.35, 9.35, 19.95], [0.9, 11.47, 20.0], [0.28, 15.74, 30.82], [3.78, 14.57, 30.82], [5.48, 15.26, 30.95], [1.99, 15.07, 30.95], [1.31, 13.5, 30.34], [4.8, 16.82, 30.34], [5.88, 14.27, 29.47], [2.39, 16.05, 29.48], [3.4, 13.53, 28.61], [6.9, 16.79, 28.62], [1.64, 17.56, 28.66], [5.14, 17.51, 28.66], [4.44, 15.9, 27.97], [0.94, 14.42, 27.97], [1.99, 16.75, 27.02], [5.48, 13.57, 27.02], [6.51, 15.91, 26.31], [3.01, 14.4, 26.3], [4.76, 15.16, 26.3], [1.26, 15.16, 26.3], [0.56, 13.57, 25.57], [4.07, 16.74, 25.56], [5.07, 14.37, 24.64], [1.6, 15.96, 24.67], [2.62, 13.53, 23.92], [6.14, 16.8, 23.95], [0.89, 17.56, 23.94], [4.39, 17.52, 23.93], [3.67, 15.95, 23.17], [0.2, 14.4, 23.19], [1.24, 16.73, 22.35], [4.61, 13.59, 22.21], [5.74, 15.97, 21.6], [2.24, 14.42, 21.49], [3.98, 15.24, 21.48], [0.48, 15.17, 21.49], [6.73, 13.56, 20.92], [3.22, 16.76, 20.77], [4.4, 14.73, 19.75], [0.84, 16.32, 20.12], [0.28, 1.5, 30.82], [3.78, 0.33, 30.82], [5.48, 1.01, 30.95], [1.99, 0.82, 30.95], [1.31, 18.25, 30.34], [4.8, 2.58, 30.34], [5.88, 0.03, 29.47], [2.39, 1.8, 29.48], [3.4, 18.28, 28.61], [6.9, 2.55, 28.62], [1.64, 3.32, 28.66], [5.14, 3.26, 28.66], [4.44, 1.66, 27.97], [0.94, 0.17, 27.97], [1.99, 2.51, 27.02], [5.48, 18.31, 27.02], [6.51, 1.66, 26.31], [3.01, 0.16, 26.3], [4.76, 0.91, 26.3], [1.26, 0.91, 26.3], [0.56, 18.32, 25.57], [4.07, 2.5, 25.56], [5.11, 0.12, 24.67], [1.61, 1.69, 24.65], [2.65, 18.28, 23.95], [6.15, 2.52, 23.95], [0.89, 3.28, 23.93], [4.39, 3.26, 23.94], [3.71, 1.66, 23.19], [0.21, 0.17, 23.17], [1.22, 2.5, 22.28], [4.75, 18.35, 22.32], [5.76, 1.73, 21.52], [2.26, 0.12, 21.56], [4.03, 0.91, 21.5], [0.54, 0.93, 21.47], [6.78, 18.38, 20.83], [3.27, 2.46, 20.86], [4.3, 18.78, 20.03], [0.86, 1.98, 19.93], [0.28, 6.25, 30.82], [3.78, 5.08, 30.82], [5.48, 5.76, 30.95], [1.99, 5.57, 30.95], [1.31, 4.01, 30.34], [4.8, 7.32, 30.34], [5.88, 4.78, 29.47], [2.39, 6.55, 29.48], [3.4, 4.03, 28.61], [6.9, 7.3, 28.62], [1.64, 8.06, 28.66], [5.14, 8.01, 28.66], [4.44, 6.41, 27.97], [0.94, 4.92, 27.97], [1.99, 7.25, 27.02], [5.48, 4.07, 27.02], [6.51, 6.41, 26.31], [3.01, 4.91, 26.3], [4.76, 5.66, 26.3], [1.26, 5.66, 26.3], [0.56, 4.07, 25.57], [4.07, 7.24, 25.56], [5.1, 4.86, 24.67], [1.59, 6.44, 24.64], [2.65, 4.01, 23.96], [6.12, 7.29, 23.92], [0.87, 8.03, 23.9], [4.37, 8.03, 23.92], [3.71, 6.42, 23.18], [0.17, 4.86, 23.2], [1.15, 7.23, 22.25], [4.77, 4.09, 22.35], [5.76, 6.4, 21.52], [2.27, 4.85, 21.63], [4.01, 5.64, 21.48], [0.5, 5.59, 21.53], [6.79, 4.08, 20.73], [3.24, 7.23, 20.9], [4.39, 4.49, 20.13], [0.97, 6.21, 19.89]], "relaxed_positions_A": [[2.62, 3.63, 7.45], [0.87, 0.44, 8.02], [0.88, 4.3, 9.4], [2.62, 2.01, 9.6], [2.62, 5.86, 10.95], [0.87, 2.67, 11.55], [0.86, 6.31, 14.52], [2.56, 3.17, 15.2], [2.53, 5.7, 16.53], [0.75, 1.64, 16.71], [0.78, 4.21, 18.23], [2.68, 1.05, 18.6], [2.62, 9.96, 7.45], [0.87, 6.77, 8.02], [0.88, 10.63, 9.4], [2.62, 8.34, 9.6], [2.62, 12.19, 10.95], [0.87, 9.0, 11.55], [0.9, 12.72, 14.51], [2.66, 9.47, 15.07], [2.68, 12.01, 16.42], [0.8, 8.0, 16.62], [0.88, 10.46, 17.83], [2.68, 7.49, 18.57], [2.62, 16.29, 7.45], [0.87, 13.1, 8.02], [0.88, 16.96, 9.4], [2.62, 14.67, 9.6], [2.62, 18.52, 10.95], [0.87, 15.33, 11.55], [0.85, -0.01, 14.59], [2.64, 15.85, 15.15], [2.64, 18.36, 16.51], [0.95, 14.3, 16.69], [0.86, 16.76, 17.93], [2.55, 13.39, 18.73], [6.12, 3.63, 7.45], [4.37, 0.44, 8.02], [4.37, 4.3, 9.4], [6.12, 2.01, 9.6], [6.11, 5.86, 10.95], [4.37, 2.67, 11.55], [4.34, 6.25, 14.58], [6.14, 3.21, 15.1], [6.18, 5.72, 16.52], [4.45, 1.67, 16.64], [4.36, 4.13, 17.9], [6.03, 0.88, 18.68], [6.12, 9.96, 7.45], [4.37, 6.77, 8.02], [4.37, 10.63, 9.4], [6.12, 8.34, 9.6], [6.11, 12.19, 10.95], [4.37, 9.0, 11.55], [4.38, 12.75, 14.49], [6.13, 9.53, 15.0], [6.1, 12.03, 16.42], [4.5, 7.98, 16.61], [4.41, 10.46, 17.87], [6.17, 7.45, 18.71], [6.12, 16.29, 7.45], [4.37, 13.1, 8.02], [4.37, 16.96, 9.4], [6.12, 14.67, 9.6], [6.11, 18.52, 10.95], [4.37, 15.33, 11.55], [4.36, -0.01, 14.54], [6.1, 15.8, 15.2], [6.08, 18.32, 16.51], [4.3, 14.31, 16.74], [4.28, 16.81, 18.2], [6.21, 13.51, 18.62], [0.3, 10.95, 30.93], [3.8, 9.78, 30.94], [5.5, 10.46, 31.06], [2.01, 10.27, 31.06], [1.33, 8.71, 30.45], [4.82, 12.03, 30.45], [5.91, 9.48, 29.59], [2.41, 11.26, 29.59], [3.42, 8.74, 28.73], [6.92, 12.0, 28.73], [1.66, 12.77, 28.77], [5.16, 12.71, 28.77], [4.46, 11.11, 28.09], [0.96, 9.62, 28.09], [2.01, 11.96, 27.14], [5.5, 8.77, 27.14], [6.54, 11.12, 26.42], [3.03, 9.61, 26.42], [4.78, 10.36, 26.42], [1.28, 10.37, 26.42], [0.58, 8.78, 25.68], [4.09, 11.95, 25.68], [5.06, 9.59, 24.75], [1.57, 11.15, 24.76], [2.6, 8.72, 23.99], [6.09, 12.01, 23.98], [0.86, 12.74, 24.03], [4.35, 12.74, 23.99], [3.65, 11.16, 23.25], [0.15, 9.58, 23.27], [1.15, 11.91, 22.41], [4.62, 8.78, 22.39], [5.69, 11.09, 21.66], [2.2, 9.59, 21.65], [3.94, 10.38, 21.53], [0.43, 10.3, 21.56], [6.68, 8.74, 20.93], [3.21, 11.95, 20.89], [4.3, 9.36, 20.07], [0.87, 11.33, 20.13], [0.3, 15.7, 30.93], [3.8, 14.53, 30.94], [5.5, 15.21, 31.06], [2.01, 15.02, 31.06], [1.33, 13.46, 30.45], [4.82, 16.78, 30.45], [5.91, 14.23, 29.59], [2.41, 16.0, 29.59], [3.42, 13.48, 28.73], [6.92, 16.75, 28.73], [1.66, 17.52, 28.77], [5.16, 17.46, 28.77], [4.46, 15.86, 28.09], [0.96, 14.37, 28.09], [2.01, 16.71, 27.14], [5.5, 13.52, 27.14], [6.54, 15.86, 26.42], [3.03, 14.36, 26.42], [4.78, 15.11, 26.42], [1.28, 15.11, 26.42], [0.58, 13.52, 25.68], [4.09, 16.7, 25.68], [5.07, 14.32, 24.74], [1.59, 15.91, 24.78], [2.61, 13.49, 24.02], [6.13, 16.76, 24.04], [0.88, 17.52, 24.04], [4.37, 17.47, 24.03], [3.66, 15.87, 23.3], [0.2, 14.37, 23.31], [1.23, 16.68, 22.47], [4.6, 13.53, 22.31], [5.73, 15.9, 21.7], [2.24, 14.36, 21.58], [3.97, 15.18, 21.6], [0.48, 15.1, 21.61], [6.72, 13.5, 21.04], [3.23, 16.69, 20.89], [4.37, 14.63, 19.86], [0.83, 16.26, 20.25], [0.3, 1.45, 30.93], [3.8, 0.29, 30.94], [5.5, 0.97, 31.06], [2.01, 0.78, 31.06], [1.33, 18.21, 30.45], [4.82, 2.53, 30.45], [5.91, -0.02, 29.59], [2.41, 1.76, 29.59], [3.42, 18.23, 28.73], [6.92, 2.5, 28.73], [1.66, 3.27, 28.77], [5.16, 3.22, 28.77], [4.46, 1.61, 28.09], [0.96, 0.13, 28.09], [2.01, 2.46, 27.14], [5.5, 18.27, 27.14], [6.54, 1.62, 26.42], [3.03, 0.11, 26.42], [4.78, 0.87, 26.42], [1.28, 0.87, 26.42], [0.58, 18.27, 25.68], [4.09, 2.45, 25.68], [5.1, 0.07, 24.78], [1.6, 1.65, 24.76], [2.64, 18.24, 24.05], [6.13, 2.46, 24.04], [0.88, 3.24, 24.04], [4.39, 3.21, 24.05], [3.71, 1.61, 23.31], [0.19, 0.13, 23.29], [1.16, 2.47, 22.39], [4.72, 18.29, 22.43], [5.72, 1.69, 21.59], [2.22, 0.07, 21.66], [3.99, 0.86, 21.62], [0.5, 0.9, 21.59], [6.73, 18.36, 20.94], [3.21, 2.4, 20.98], [4.28, 18.75, 20.15], [0.84, 1.93, 20.04], [0.3, 6.2, 30.93], [3.8, 5.03, 30.94], [5.5, 5.72, 31.06], [2.01, 5.53, 31.06], [1.33, 3.96, 30.45], [4.82, 7.28, 30.45], [5.91, 4.73, 29.59], [2.41, 6.51, 29.59], [3.42, 3.99, 28.73], [6.92, 7.25, 28.73], [1.66, 8.02, 28.77], [5.16, 7.97, 28.77], [4.46, 6.36, 28.09], [0.96, 4.88, 28.09], [2.01, 7.21, 27.14], [5.5, 4.03, 27.14], [6.54, 6.37, 26.42], [3.03, 4.86, 26.42], [4.78, 5.62, 26.42], [1.28, 5.62, 26.42], [0.58, 4.03, 25.68], [4.09, 7.2, 25.68], [5.08, 4.82, 24.79], [1.57, 6.39, 24.75], [2.63, 3.96, 24.05], [6.1, 7.24, 24.01], [0.85, 7.98, 24.01], [4.35, 7.98, 24.02], [3.68, 6.37, 23.31], [0.14, 4.82, 23.31], [1.11, 7.18, 22.34], [4.73, 4.04, 22.47], [5.73, 6.35, 21.62], [2.23, 4.81, 21.75], [3.97, 5.62, 21.62], [0.46, 5.53, 21.63], [6.74, 4.03, 20.84], [3.21, 7.18, 20.99], [4.33, 4.49, 20.26], [0.99, 6.16, 20.0]], "largest_force_eV_per_A": 0.03}, "notes_on_the_results": {"warnings": ["MoTe₂ has few states at its Fermi level, which its faces, strain or doping can therefore move, and it's calculated without spin–orbit coupling."]}, "run_times": ["structure search with the learned potential PET-MAD and D3 (232 atoms): 378 s on 16 vCPUs (AMD EPYC).", "r²SCAN+rVV10 relaxation of a slab in our DFT code, 7 runs (72 to 232 atoms): 81 to 2,521 s each on 16 vCPUs (Intel Xeon).", "r²SCAN+rVV10 single point of a slab in our DFT code, 3 runs (232 atoms): 538 to 756 s each on 60 vCPUs (Intel Xeon).", "r²SCAN+rVV10 single point of a slab in our DFT code, 4 runs (72 to 160 atoms): 95 to 479 s each on 16 vCPUs (Intel Xeon)."]}